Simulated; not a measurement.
{"formula": "Tm2(C2O4)3·6H2O", "space_group": "P-1", "property": "relaxed structure and formation energy", "method": {"name": "r²SCAN+rVV10", "program": "our DFT code", "known_error": "On molecular and organic crystals with hydrogen in our tests, none with a Hubbard U, it put 14 formation energies 0.1 eV per atom below their measured enthalpies, and made volumes 5% too small, on average. Its competing phases and elements may have used one too. Put on one zero, their energies agreed within 0.13 meV per atom in nine of ten, but about one magnetic run in fifty ended in another state."}, "notes": ["The hull is built from a list of measured and predicted phases of these elements, in the same method. Most of those were relaxed by a learned potential and then loosely by DFT, which in a few left the potential's cell as it was.", "The formation energy leaves out zero-point energy, which matters with so much hydrogen.", "A label such as H1 counts that element's sites, in the structure's order.", "Our list of phases has no other structure of this formula, so none was compared.", "Tm is calculated as trivalent, with its 4f electrons held in the core, so their moment and levels are left out. Its PAW file is pslibrary's, regenerated with an added f projector that was set by agreement with VASP.", "Holding 4f in the core leaves false steps in formation energy from one lanthanide to the next. In our tests against measurement, and relative to La₂O₃, the sesquioxides in plain r²SCAN are bound too weakly by 0.4 eV for each Pr, 0.25 for Nd and 0.1 for Sm, and too strongly by up to 0.1 for Tb to Er and 0.2 for Tm. Gd's and Lu's, with 4f in the valence, are 0.15 and 0.2 too weak on that scale. The steps are smaller in alloys. The energy above the hull mostly cancels these steps. A frozen 4f shell overstates the lanthanides' contraction. In our r²SCAN tests against measured cells, insulators' volumes were typically 2% too large with Pr or Nd and 1 to 2% too small with Dy to Tm, against 0.5% too large with Y, La or Lu. Tm's empty 4f level may really lie below the conduction band, and narrow the gap.", "The gap in r²SCAN+rVV10 is usually too narrow, unless a real 4f level lies inside it."], "values": {"formation_energy_eV_per_atom": -1.563, "energy_above_hull_meV_per_atom": 21, "band_gap_eV": 3.87, "gap_is_direct": false, "least_direct_gap_eV": 3.93, "density_g_per_cm3": 3.32, "volume_Å3_per_atom": 9.36, "magnetic_order_without_4f_moments": "none", "dimensions_of_bonding": 2, "is_polar": false, "nearest_neighbours_Å": {"H–O": 0.97, "C–O": 1.25, "Tm–O": 2.26}, "neighbours": {"Tm": "8 O at 2.26 to 2.35 Å", "H1 and H5": "1 O at 0.99 Å, facing 1 O at 1.72 to 1.74 Å (O–H···O 172 to 177°)", "H2 and H6": "1 O at 0.97 Å, facing 1 O at 1.88 to 1.90 Å (O–H···O 173 to 178°)", "H3": "1 O at 0.97 Å, facing 1 O at 2.07 Å (O–H···O 162°)", "H4": "1 O at 0.97 Å, facing 1 O at 2.61 Å (O–H···O 117°)", "C1, C2 and C3": "2 O at 1.25 to 1.26 Å (126 to 127° apart) and 1 C at 1.54 Å", "O1 and O9": "2 H at 0.97 to 0.99 Å (107 to 108° apart) and 1 Tm at 2.31 to 2.32 Å", "O2, O3, O4, O5, O7 and O8": "1 C at 1.25 to 1.26 Å and 1 Tm at 2.26 to 2.35 Å", "O6": "2 H at 0.97 Å (105° apart)"}, "lowest_mixture_of_other_formulas": [{"formula": "H2O", "space_group": "R-3", "share_of_atoms": 0.474, "formation_energy_eV_per_atom": -1.067, "structure_is_from": "the Materials Project"}, {"formula": "Tm2(CO3)3", "space_group": "I2_13", "share_of_atoms": 0.368, "formation_energy_eV_per_atom": -2.484, "structure_is_by_analogy": true}, {"formula": "CO2", "space_group": "Pa-3", "share_of_atoms": 0.118, "formation_energy_eV_per_atom": -1.384, "structure_is_from": "the Materials Project"}, {"formula": "C", "share_of_atoms": 0.04}], "energy_above_that_mixture_meV_per_atom": 21}, "measured": ["Measured at 295 K: a = 6.289 Å, b = 6.660 Å, c = 9.628 Å, α = 75.04°, β = 80.78° and γ = 81.58° (Si and Wang, Acta Crystallographica E, 2006; COD 2208042). The relaxed volume is 7.0% smaller. In the measured cell, the relaxed fractional coordinates put the farthest atom 0.53 Å from its measured place.", "Measured: volume 10.06 Å³/atom (295 K, diffraction)."], "structure": {"cell": {"a": 6.208, "b": 6.508, "c": 9.219, "alpha": 76.99, "beta": 81.65, "gamma": 80.36}, "sites": [["Tm", "2i", 0.1961, 0.2051, 0.1967], ["H", "2i", 0.1395, 0.5468, 0.6358], ["H", "2i", 0.1483, 0.4393, 0.806], ["H", "2i", 0.2975, 0.5883, 0.3735], ["H", "2i", 0.422, 0.6952, 0.4616], ["H", "2i", 0.3379, -0.0058, 0.7323], ["H", "2i", 0.4351, 0.1207, 0.8309], ["C", "2i", 0.0842, 0.8991, 0.0193], ["C", "2i", 0.0901, 0.036, 0.5338], ["C", "2i", 0.4785, 0.4656, 0.9293], ["O", "2i", 0.0484, 0.5134, 0.7327], ["O", "2i", 0.0707, 0.744, 0.9631], ["O", "2i", 0.0948, 0.9705, 0.6726], ["O", "2i", 0.2179, 0.1502, 0.4476], ["O", "2i", 0.2216, 0.9082, 0.1031], ["O", "2i", 0.2842, 0.6432, 0.4645], ["O", "2i", 0.3511, 0.3271, 0.95], ["O", "2i", 0.4294, 0.4484, 0.1937], ["O", "2i", 0.4726, 0.0123, 0.7702]], "relaxed_in": "r²SCAN+rVV10", "before_relaxation": {"source": "a measured one from the Crystallography Open Database", "space_group": "P-1", "cell": {"a": 6.289, "b": 6.66, "c": 9.628, "alpha": 75.04, "beta": 80.78, "gamma": 81.58}, "sites": [["Tm", "2i", 0.1979, 0.1915, 0.1929], ["H", "2i", 0.1165, 0.5533, 0.6626], ["H", "2i", 0.1213, 0.4569, 0.8092], ["H", "2i", 0.2269, 0.5575, 0.4058], ["H", "2i", 0.363, 0.674, 0.4465], ["H", "2i", 0.3771, 0.0236, 0.7229], ["H", "2i", 0.4585, 0.1464, 0.7946], ["C", "2i", 0.085, 0.9037, 0.0142], ["C", "2i", 0.0895, 0.0426, 0.529], ["C", "2i", 0.475, 0.4727, 0.9308], ["O", "2i", 0.0439, 0.5324, 0.7464], ["O", "2i", 0.0733, 0.7581, 0.9564], ["O", "2i", 0.085, 0.9962, 0.6638], ["O", "2i", 0.2186, 0.1475, 0.4374], ["O", "2i", 0.2192, 0.9081, 0.0953], ["O", "2i", 0.2727, 0.5842, 0.4766], ["O", "2i", 0.3488, 0.3347, 0.9516], ["O", "2i", 0.438, 0.4294, 0.1874], ["O", "2i", 0.4815, 0.0348, 0.7654]]}}, "notes_on_the_results": {"notes": ["DFT reaches this structure both by itself and after a learned potential has taken the relaxation's first steps. No distortion of lower symmetry was looked for, except any that an order of spins or orbitals brings, so the crystal may be unstable against one.", "Its volume ends 7% smaller than in the measured structure from which it began. The calculation leaves out thermal and zero-point expansion.", "The strongest bonds, judged by their lengths, form layers and separate H₂O groups, and the shortest contact between those is H–O at 1.72 Å. That joins two of one kind of part, and not parts of different kinds. Between atoms other than H it is O–O at 2.71 Å.", "The formation energy is relative to hcp Tm (taken without spin, though weak 5d moments would lower it by about 25 meV per atom), H₂ molecules, graphite and O₂ molecules.", "No moments survive from a start with parallel spins.", "The band gap is indirect, from a point near k = (−0.19, 0.41, 0.54) to the zone-boundary point k = (0.5, 0.5, 0). The least direct gap lies at the zone-boundary point k = (0.5, 0.5, 0). Here k is in the reciprocal axes of the conventional cell."]}, "run_times": {"relaxation_and_ground_state": ["The learned potential PET-OMat, first guess at the structure, which DFT may not use (38 atoms): 23 s on 4 vCPUs (Intel Xeon).", "Our DFT code, r²SCAN+rVV10 single point, 2 runs (38 atoms, 32 k-points, spin-polarised): 13 to 14 s each on 16 vCPUs (AMD EPYC).", "Our DFT code, r²SCAN+rVV10 relaxation, 3 runs (38 atoms): from 20 s (18 k-points, 10 steps) to 26 s (32 k-points, 10 steps) on 16 vCPUs (AMD EPYC), summing to 66 s.", "Our DFT code, r²SCAN+rVV10 single point with band energies, 3 runs (38 atoms, 32 k-points): from 8 s (bands at 15 k-points) to 50 s (bands at 113 k-points) on 16 vCPUs, summing to 67 s.", "Together these used 44 vCPU-minutes."]}}